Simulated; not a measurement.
{"formula": "KBS2O8", "space_group": "P4/ncc", "property": "orbital make-up of the electronic states", "method": {"name": "r²SCAN, with Löwdin's projections of the states", "program": "our DFT code", "known_error": "In our tests on 61 crystals, our DFT code and VASP agreed within 0.05 eV on a centre and 1 point on a share nine times in ten, but another choice of orbitals often changes a share by 10 to 60% of itself, and typically moves a centre by 0.1 eV, or by 0.3 for an early metal's d and 0.7 for a metal's p."}, "notes": ["Our DFT code projects the states on free atoms' orbitals, made orthogonal by Löwdin's method, and our own script averages over energy, so counts and shares are approximate.", "A shell's centre is the mean energy of the middle 80% of its filled states, over all its element's atoms, and its marks are the means around their 10% and 90% points. Its count includes its share of the bonds, so a formally empty shell has one too.", "Energies are from the valence-band top, and states are counted down to −12 eV, or −17 for K 3p. A shell may have gaps between its marks, so its centre is a mean and needn't be a level. Weight in a distant band can pull a mark far out, and the centre too.", "The shares of the highest filled and the lowest empty state are means over any states that are degenerate with them. Those within 0.3 eV can differ, since a flatter band nearby can outweigh that state.", "The remaining notes are on the crystal's structure and ground state.", "The gap in r²SCAN is typically 20 to 30% too narrow, by our tests."], "caution": "Some of these results are doubtful; see the notes after them.", "values": {"filled_shells": {"K 3p": {"electrons_per_atom": 6.0, "centre_eV": -10.21, "lower_mark_eV": -10.5, "upper_mark_eV": -10.0}, "B 2p": {"electrons_per_atom": 1.1, "centre_eV": -7.54, "lower_mark_eV": -10.2, "upper_mark_eV": -2.9}, "S 3p": {"electrons_per_atom": 1.3, "centre_eV": -6.35, "lower_mark_eV": -9.9, "upper_mark_eV": -2.7}, "O 2p": {"electrons_per_atom": 4.8, "centre_eV": -2.88, "lower_mark_eV": -7.9, "upper_mark_eV": -0.4}}, "shares_within_0.3_eV_of_the_valence_band_top_percent": {"O 2p": 97, "S 3p": 1, "the rest": 2}, "shares_within_0.3_eV_of_the_conduction_band_bottom_percent": {"O 2p": 9, "the rest": 90}, "shares_of_the_highest_filled_state_percent": {"O 2p": 97, "S 3p": 1, "the rest": 2}, "shares_of_the_lowest_empty_state_percent": {"O 2p": 8, "the rest": 92}}, "structure": {"origin_choice": 2, "cell": {"a": 9.002, "c": 7.438}, "sites": [["K", "4c", 0.25, 0.25, 0.0654], ["B", "4b", 0.75, 0.25, 0], ["S", "8f", 0.0944, 0.9056, 0.25], ["O", "16g", 0.049, 0.1217, 0.8257], ["O", "16g", 0.118, 0.7188, 0.8905]], "relaxed_in": "r²SCAN", "starting_structure": "a calculated one from the Materials Project"}, "ground_state": {"method": "r²SCAN", "program": "our DFT code", "energy_above_hull_meV_per_atom": 0, "magnetic_order": "none"}, "notes_on_the_results": {"notes": ["What a shell has below the lowest energy that is counted, as in the 2s bands of N, O and F, is left out, so its count can be short. That limit may run through a band here, so the marks and centres of B 2p may depend on it.", "The highest energy at which K 3p holds most of the states is −10.03 eV, with no empty range between that and the next filled states.", "The rest of the states lies in shells that aren't named, such as most elements' outer s, or in no orbital, as between the atoms. At the conduction-band bottom it is so large that the named shells are a poor description. Most metals' empty p shells aren't projected on, so their neighbours' counts and shares take in part of that weight."]}, "run_times": {"this_property": ["Our DFT code, r²SCAN single point with density of states (48 atoms, 36 k-points, 288-point k-mesh for the density of states): 57 s on 16 vCPUs (AMD EPYC)."]}}